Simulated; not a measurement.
{"formula": "Rb3Mn2Cl8", "space_group": "C2/m", "property": "electric field gradients and quadrupole couplings", "method": {"name": "r²SCAN+U+rVV10 (U = 1.7 eV on Mn)", "program": "dft", "known_error": "In our tests on 74 crystals, none a known magnet or with a U, 83 quadrupole couplings lay typically 10% from the measured ones, but small ones can be far off, and in four salts with nearly degenerate d orbitals Fe's Mössbauer splittings were mostly 1.6 to 3 times too large."}, "notes": ["The gradients are for atoms at rest. Vzz is the tensor's principal value of largest size. A coupling is the size of eQVzz/h, for the isotope's tabulated quadrupole moment Q (Stone, IAEA, INDC(NDS)-0833, 2021). A site's number counts its element's sites in the structure's order.", "The gradients are those of the magnetic state, whose order, uneven filling of the orbitals or slight distortion can give a site a gradient or an asymmetry that the structure's symmetry forbids. Where it makes a site's atoms differ, the largest is given. An NQR line leaves out the hyperfine field of that order, which would split it.", "The remaining notes are on the crystal's structure and ground state.", "r²SCAN+U+rVV10 can choose the wrong magnetic order, or give one to a crystal that really has none."], "caution": "Some of these results are doubtful; see the notes after them.", "values": {"sites": {"Rb1": {"Vzz_1e21_V_per_m2": -3.95, "asymmetry": 0.04, "isotope": "87Rb", "quadrupole_coupling_size_MHz": 12.8, "highest_NQR_line_MHz": 6.38}, "Rb2": {"Vzz_1e21_V_per_m2": -2.28, "asymmetry": 0.49, "isotope": "87Rb", "quadrupole_coupling_size_MHz": 7.36, "highest_NQR_line_MHz": 3.82}, "Mn": {"Vzz_1e21_V_per_m2": -4.34, "asymmetry": 0.68, "isotope": "55Mn", "quadrupole_coupling_size_MHz": 34.6, "highest_NQR_line_MHz": 9.65}, "Cl1": {"Vzz_1e21_V_per_m2": 5.72, "asymmetry": 0.49, "Vzz_axis": "towards a neighbouring Mn", "isotope": "35Cl", "quadrupole_coupling_size_MHz": 11.3, "highest_NQR_line_MHz": 5.88}, "Cl2": {"Vzz_1e21_V_per_m2": 5.83, "asymmetry": 0.46, "Vzz_axis": "towards a neighbouring Mn", "isotope": "35Cl", "quadrupole_coupling_size_MHz": 11.5, "highest_NQR_line_MHz": 5.97}, "Cl3": {"Vzz_1e21_V_per_m2": 11.9, "asymmetry": 0.15, "Vzz_axis": "at 13° to its shortest bond (to Mn)", "isotope": "35Cl", "quadrupole_coupling_size_MHz": 23.5, "highest_NQR_line_MHz": 11.8}}}, "structure": {"cell": {"a": 12.603, "b": 6.747, "c": 9.991, "beta": 114.62}, "sites": [["Rb", "2a", 0, 0, 0], ["Rb", "4i", 0.21, 0, 0.6135], ["Mn", "4i", 0.3996, 0, 0.2138], ["Cl", "4i", 0.2576, 0, 0.3045], ["Cl", "4i", 0.3228, 0, 0.9604], ["Cl", "8j", 0.0199, 0.2371, 0.3143]], "relaxed_in": "r²SCAN+U+rVV10 (U = 1.7 eV on Mn)", "starting_structure": "a calculated one from the Alexandria database"}, "ground_state": {"method": "r²SCAN+U+rVV10", "program": "dft", "energy_above_hull_meV_per_atom": 93, "magnetic_order": "antiferromagnetic", "kind_of_order_is_decided_in_this_method": false}, "notes_on_the_results": {"notes": ["By Löwdin's projections, Cl1's p orbital along the axis of Vzz holds 1.82 electrons, and the two across it 1.93 each on average; Cl2's p orbital along the axis of Vzz holds 1.83 electrons, and the two across it 1.93 each on average; Cl3's p orbital along the axis of Vzz holds 1.72 electrons, and the two across it 1.94 each on average. These counts move charge from anions to cations, so they compare only between sites with like neighbours, and to about 0.03 electron. In our tests such counts followed large changes of a gradient, but not always those of about 10%.", "At Rb1, Rb2 and Mn, a coarser mesh of k-points may change the gradient by up to a quarter, or by 0.04 × 10²¹ V/m² where it is small.", "The remaining notes are on the crystal's structure and ground state.", "The crystal's relaxation began in space group R-3m with 13 atoms in the primitive cell, and didn't keep that symmetry.", "The magnetic order is undecided, since the lowest states are too close to rank with confidence.", "The pattern of the opposed spins is in doubt, since the order that was lowest in rougher runs seems to lack a change of structure by which the ground state gained.", "The electrons with a U may settle in several states, and this is the lowest that a search found in this cell.", "The ground state's Fermi level lies about 0.3 eV below a gap of about 4.0 eV, with 1 hole between them for every 13 atoms.", "The crystal comes out as a metal with its U, which suits insulators: a U favours moments, and an order of charges or orbitals that would open a gap can be missed."]}, "run_times": {"this_property": ["r²SCAN+U+rVV10 single point with electric field gradients, 2 runs (26 atoms, spin-polarised): 1.8 min (120 k-points) and 2.8 min (72 k-points) on 16 vCPUs.", "r²SCAN+U+rVV10 single point (26 atoms, 128 k-points, spin-polarised): 5.8 min on 16 vCPUs (Intel Xeon).", "Together these used 2.8 vCPU-hours."]}}